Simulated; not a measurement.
{"material": "perovskite SrTiO₃ with 2 Ca for Sr and 2 Hf for Ti in 8 formula units, with its cations in a quasi-random order, stress-free", "wanted": "its permittivity, soft modes and gap, as a capacitor's dielectric", "series": ["perovskite SrTiO₃ with 2 M for Sr and 2 Hf for Ti in 8 formula units, with its cations in a quasi-random order, stress-free: M changes", "perovskite SrTiO₃ with 2 Ca for Sr and 2 M for Ti in 8 formula units, with its cations in a quasi-random order, stress-free: M changes", "perovskite SrTiO₃ with 2 Ca for Sr in 8 formula units, made neutral, with its cations in a quasi-random order, stress-free: what makes it neutral changes", "perovskite SrTiO₃ with n times 1 Ca for Sr and 1 Hf for Ti, with its cations in a quasi-random order, stress-free: the share changes", "perovskite ATiO₃ with 2 Ca for A and 2 Hf for Ti in 8 formula units, with its cations in a quasi-random order, stress-free: A changes"], "method": "Plane-wave PAW DFT in VASP 6.6.1 (a patched build, r10), at 0 K and without spin, in a neutral periodic cell, Sr₆Ca₂Ti₆Hf₂O₂₄. It has a cutoff of 600 eV, mostly the GW potentials, a correction for Pulay stress, and 8 k-points, moved a quarter of a step off Γ. Its cations' order is the one in that cell whose pair correlations are nearest to a random alloy's. The learned potential PET-MAD searched for distortions from 34 shaken starts, and PBEsol relaxed its lowest 3 minima and went on from the lowest. As the cell repeats, its added Ca and Hf atoms form endless rows of sites under 4 Å apart. Each functional relaxed the atoms and the lattice itself, and went on downhill wherever a vibration at Γ was unstable, alone or with a strain, whose stiffness was taken from the learned potential. So only distortions with this cell's period were tried. Force constants are by central differences: along all 117 directions in PBEsol, and along the soft and polar ones (20 in r²SCAN+rVV10 and 19 in the LDA) in the others, with PBEsol's between the rest. Optical permittivities and Born charges are by perturbation theory, which VASP doesn't have for meta-GGAs. So each permittivity that is labelled r²SCAN+rVV10 has that functional's structure and forces, but PBEsol's optical part and Born charges on that structure. For fields of 1 MV/cm, the atoms are relaxed at fixed strain under the field's forces on their zero-field Born charges, with the symmetry that the field leaves. Gaps are on a finer mesh through Γ. A hybrid's is for the r²SCAN+rVV10 structure, as PBEsol's gap there plus the hybrid's change from it on a coarse mesh. The dielectric-dependent hybrid is PBE0 with its share of exact exchange set to 1 over PBEsol's mean optical permittivity there.", "definitions": "Permittivities are relative and at fixed strain, for one domain with classical ions at 0 K, and have no part from moving walls, hopping defects or carriers. a, b and c are the conventional axes of the ideal perovskite structure, as this cell deforms them. Where it shears them, values along a, b and c are along the three perpendicular directions that lie nearest to them. A mean is a third of the trace. A numerical range is for every force constant being 0.1 eV/Å² stiffer or softer, and a permittivity is given as over a value where a direction that carries a dipole is too flat to resolve. The permittivity between two fields is the change in electric displacement over the change in field, each applied to the relaxed cell. An axis's soft mode is the lowest transverse vibration that gives at least a tenth of the ions' permittivity along it, or else the one that gives most. Where several give about a tenth, a slight change in the forces can change which that is. A negative frequency is an imaginary one. A polar distortion is one that allows a polarisation which the ions on their ideal sites wouldn't, and may be only a dopant's off-centring. Shifts are from the nearest ideal sites, less the anions' mean shift. Their polarisation has no part from the electrons, and includes that of the atoms that move around a dopant or vacancy, which isn't ferroelectricity. Space groups hold within 0.012 Å, and coordinations are Hoppe's effective ones. A cell's framework is the bonds of the cations on Ti's sites, up to 1.3 times each one's mean length. The cell counts as its phase while it keeps most of the ideal framework's bonds, gains few others, and keeps roughly its shape, so it may be tilted, distorted, or rebuilt around a dopant.", "known_errors": ["Against measurements, where the first method is judged by marks that were set beforehand. In these checks alone, a cell with any polar distortion counts as having a 1/ε of 0, since none of the measured crystals is ferroelectric.", "1/ε of titanates and KTaO₃ at room temperature, in r²SCAN+rVV10, PBEsol and the LDA: 5 values are off by a mean 46%, 61% and 32%, or with signs −43%, −61% and −12% (mark 20%). That misses. Scored again afterwards, with each polar cell's own permittivity: 5 values are off by a mean 36%, 42% and 32%, or with signs −33%, −41% and −12%.", "1/ε of rutile, titanates and BaZrO₃ under 50 K, in r²SCAN+rVV10, PBEsol and the LDA: 6 values are off by a mean 32%, 49% and 31%, or with signs −27%, −49% and −2.7% (mark 20%). That misses.", "1/ε between undoped oxides or their axes, in r²SCAN+rVV10, PBEsol and the LDA: 20 changes are off by 23%, 24% and 26% of their mean size (mark 50%); the sign is right in 20, 20 and 20 of 20 (mark 80%). That passes. Scored again afterwards, with each polar cell's own permittivity: 20 changes are off by 24%, 26% and 26% of their mean size; the sign is right in 20, 19 and 20 of 20.", "1/ε with doping or alloying, in rutile, perovskites and MgO, where Al in rutile has only a sign, in r²SCAN+rVV10, PBEsol and the LDA: 7 changes are off by 132%, 122% and 136% of their mean size (mark 50%); the sign is right in 8, 5 and 7 of 10 (mark 80%). That misses. Scored again afterwards, with each polar cell's own permittivity: 7 changes are off by 62%, 72% and 63% of their mean size; the sign is right in 8, 6 and 7 of 10.", "Whether a crystal, alloy or strained film is ferroelectric when cold, in r²SCAN+rVV10, PBEsol and the LDA: it's right in 17, 15 and 17 of 19 (mark 80%). That passes.", "SrTiO₃'s permittivity between ±1 MV/cm at room temperature, from a fit that is probably extrapolated, and which of two directions in rutile a field lowers more, in r²SCAN+rVV10, PBEsol and the LDA: 1 value is off by 39%, 54% and 17%, or with signs 39%, 54% and 17% (mark 30%); the sign is right in 1, 1 and 1 of 1 (mark 100%). That misses.", "Undoped oxides' soft modes at room temperature, in r²SCAN+rVV10, PBEsol and the LDA: 11 values are off by a mean 17%, 27% and 15%, or with signs −14%, −27% and −9% (mark 15%). That misses.", "Undoped oxides' lattice constants at room temperature, in r²SCAN+rVV10, PBEsol and the LDA: 12 values are off by a mean 0.2%, 0.3% and 1.2%, or with signs −0.2%, −0.3% and −1.2% (mark 0.5%). That passes.", "Undoped oxides' optical permittivity, which for the first method is PBEsol's on its structure, in r²SCAN+rVV10, PBEsol and the LDA: 7 values are off by a mean 15%, 16% and 15%, or with signs 15%, 16% and 15% (mark 10%). That misses.", "Undoped oxides' gaps, mostly optical ones, in HSE06, the dielectric-dependent hybrid, r²SCAN+rVV10, PBEsol and the LDA: 18 values are off by a mean 8%, 6%, 29%, 42% and 40%, or with signs −2.6%, 3.0%, −29%, −42% and −40% (mark 10%); 11 changes are off by 38%, 20%, 38%, 48% and 43% of their mean size (mark 50%); the sign is right in 10, 11, 10, 9 and 10 of 11 (mark 80%). That passes.", "Undoped SrTiO₃ is slightly ferroelectric here in r²SCAN+rVV10 and PBEsol, but not in the LDA, so a change that undoes this can raise its permittivity. The real crystal isn't polar even when cold, because of its ions' quantum motion, which is left out here.", "A ferroelectric cell's permittivity is that of one frozen domain. So a dopant or strain that makes it more polar can lower it here, and yet raise it at room temperature, by bringing the Curie point nearer. No such permittivity has a check against measurements.", "A finer k-mesh moved a soft mode's force constant by up to 0.1 eV/Å² in rutile, anatase and SrTiO₃, which is about 3% of a permittivity of 100, and 30% of one of 1,000. Equivalent axes can differ by as much. Four cases were repeated whole on finer meshes, which moved their gaps by under 1%.", "In the first 63 repeats in Quantum ESPRESSO, with other potentials, PBEsol's 1/ε differed by a median 3%.", "A doped cell is one arrangement, and not an average over them. So the arrangement, and the cell's shape, can decide the sign of a change, and of a trend with the share.", "The learned potential slightly favours polar forms. Of the first 135 cells that were searched again from another seed, two ended lower, by 1 and 4 meV per formula unit. "], "doubts": ["Some of these results are doubtful; see the notes after them."], "static_permittivity_along_a_b_c": {"r²SCAN+rVV10": [49.9, 170], "PBEsol": [46.9, 96.4, 181], "LDA": [58.8, 111, 127]}, "principal_static_permittivities": {"r²SCAN+rVV10": [48.8, 107, 172], "PBEsol": [46.2, 95.1, 183], "LDA": [57.0, 104, 136]}, "optical_permittivity_along_a_b_c": {"PBEsol on the r²SCAN+rVV10 structure": [5.31, 5.59, 5.59], "PBEsol": [5.26, 5.55, 5.56], "LDA": [5.43, 5.66, 5.64]}, "along c (the most polarisable axis in PBEsol)": {"static_permittivity's_numerical_range": {"r²SCAN+rVV10": [152, 194], "PBEsol": [160, 210], "LDA": [116, 141]}, "permittivity_between_fields_of_±1_MV_per_cm": {"r²SCAN+rVV10": 125, "PBEsol": 131, "LDA": 115}, "polarisation_gained_in_each_field_uC_per_cm2": {"r²SCAN+rVV10": [8.44, 13.6], "PBEsol": [8.91, 14.18], "LDA": [8.32, 11.82]}, "energy_stored_in_each_field_J_per_cm3": {"r²SCAN+rVV10": [3.52, 5.71], "PBEsol": [3.69, 6.09], "LDA": [3.73, 5.7]}}, "soft_mode_along_a_b_c_per_cm": {"r²SCAN+rVV10": [61, 76, 61], "PBEsol": [71, 159, 67], "LDA": [54, 72, 72]}, "its_share_of_the_ions'_permittivity": {"r²SCAN+rVV10": [0.12, 0.11, 0.1], "PBEsol": [0.19, 0.11, 0.38], "LDA": [0.13, 0.25, 0.18]}, "the_cell's_lowest_and_highest_optical_vibration_per_cm": {"PBEsol": [57, 830]}, "gap_eV": {"r²SCAN+rVV10": 2.82, "PBEsol": 2.47, "LDA": 2.39, "HSE06": 3.97, "dielectric-dependent hybrid": 4.09}, "dielectric-dependent_hybrid's_share_of_exact_exchange": 0.182, "space_group": {"r²SCAN+rVV10": "P1, with a polar distortion", "PBEsol": "P1, with a polar distortion", "LDA": "P1, with a polar distortion"}, "a_b_c_A": {"r²SCAN+rVV10": [3.956, 3.916, 3.917], "PBEsol": [3.959, 3.909, 3.909], "LDA": [3.908, 3.873, 3.877]}, "angles_deg": {"r²SCAN+rVV10": [90.0, 90.0, 90.0], "PBEsol": [90.0, 90.0, 90.1], "LDA": [90.0, 90.0, 90.0]}, "volume_per_formula_unit_A3": {"r²SCAN+rVV10": 60.68, "PBEsol": 60.51, "LDA": 58.68}, "mean_polar_shift_of_Ti_along_a_b_c_A": {"r²SCAN+rVV10": [-0.135, 0.045, 0.015], "PBEsol": [-0.149, 0.054, 0.016], "LDA": [-0.122, 0.041, 0.013]}, "mean_angle_at_the_anions_that_join_octahedra_deg": {"r²SCAN+rVV10": 162.2, "PBEsol": 161.1, "LDA": 160.8}, "what_explains_them_in_r²SCAN+rVV10": {"by_element": {"Ca": {"mean_bond_A": 2.552, "shortest_bond_A": 2.354, "coordination": 8.1, "largest_shift_A": 0.33, "mean_PBEsol_born_charge_along_a_b_c_e": [2.53, 2.54, 2.49]}, "Sr": {"mean_bond_A": 2.689, "shortest_bond_A": 2.458, "coordination": 9.8, "largest_shift_A": 0.19, "mean_PBEsol_born_charge_along_a_b_c_e": [2.56, 2.52, 2.53]}, "Ti": {"mean_bond_A": 1.946, "shortest_bond_A": 1.83, "coordination": 5.6, "largest_shift_A": 0.16, "mean_PBEsol_born_charge_along_a_b_c_e": [6.01, 6.52, 6.52]}, "Hf": {"mean_bond_A": 2.056, "shortest_bond_A": 2.014, "coordination": 6.0, "largest_shift_A": 0.05, "mean_PBEsol_born_charge_along_a_b_c_e": [5.71, 6.44, 6.43]}, "O": {"largest_shift_A": 0.55, "mean_PBEsol_born_charge_along_a_b_c_e": [-2.83, -3.01, -3.01]}}, "framework's_bonds": {"ideal": 48, "lost": 0, "new": 0}, "valence_edge": {"over_the_mean_potential_at_the_oxygen_cores_eV": 121.97, "elements'_shares": {"O": 0.96}}, "conduction_edge": {"over_the_mean_potential_at_the_oxygen_cores_eV": 124.79, "elements'_shares": {"Ti": 0.89, "O": 0.08}}}, "changes": {"from": "perovskite SrTiO₃, stress-free", "1000 over the mean static permittivity": {"r²SCAN+rVV10": 7.7, "PBEsol": 6.2, "LDA": 8.6, "methods_agree_on_the_sign": "yes"}, "the permittivity between fields of ±1 MV/cm along the most polarisable axis": {"r²SCAN+rVV10": -114.0, "PBEsol": -136.0, "LDA": -80.0, "methods_agree_on_the_sign": "yes"}, "the gap, in eV": {"r²SCAN+rVV10": 0.44, "PBEsol": 0.35, "LDA": 0.41, "HSE06": 0.48, "dielectric-dependent hybrid": 0.67, "methods_agree_on_the_sign": "yes"}}, "r²SCAN+rVV10_structure": {"cell_A": [[7.911, 0.0, 0.001], [0.0, 7.832, -0.002], [0.001, -0.002, 7.835]], "fractional_positions": {"Ca": "0.9897 0.9943 0.0154; 0.4673 0.9952 0.0166", "Sr": "0.9874 0.9975 0.4947; 0.0042 0.5067 0.0039; 0.9880 0.5130 0.4900; 0.4864 0.9943 0.4977; 0.5074 0.5103 0.0058; 0.5008 0.5123 0.4914", "Ti": "0.2368 0.2533 0.2519; 0.2409 0.7540 0.2530; 0.2359 0.7511 0.7532; 0.7366 0.2510 0.2454; 0.7421 0.7577 0.2463; 0.7389 0.7566 0.7556", "Hf": "0.2515 0.2499 0.7503; 0.7513 0.2465 0.7536", "O": "0.2095 0.2121 0.0076; 0.0074 0.2533 0.2884; 0.2517 0.9970 0.2717; 0.2980 0.2684 0.4903; 0.0032 0.2894 0.7094; 0.2222 0.9902 0.7143; 0.2403 0.7820 0.9987; 0.0033 0.7488 0.2534; 0.2559 0.4992 0.2216; 0.2609 0.7249 0.4951; 0.0080 0.7119 0.7433; 0.2927 0.5080 0.7755; 0.8006 0.2650 0.0098; 0.5065 0.2397 0.2060; 0.7626 0.9974 0.2257; 0.7176 0.2238 0.4919; 0.5031 0.2002 0.7999; 0.8088 0.9897 0.7710; 0.7647 0.7302 0.0011; 0.5032 0.7583 0.2362; 0.7449 0.4989 0.2653; 0.7451 0.7682 0.4980; 0.5089 0.7926 0.7657; 0.7155 0.5072 0.7355"}}, "notes_on_the_results": {"doubts": ["In r²SCAN+rVV10, PBEsol and the LDA the cell is polar, so its permittivity may be a frozen ferroelectric's, and far from that at room temperature."]}, "run_times": ["a search with the learned potential PET-MAD, 3 runs (20 to 40 atoms): 56 to 173 s each on 16 vCPUs (AMD EPYC, Intel Xeon).", "PBEsol relaxation in VASP, 4 runs (40 atoms): 614 to 805 s each on 32 vCPUs (AMD EPYC, Intel Xeon).", "PBEsol forces on displaced atoms in VASP, 13 runs (40 atoms): 1,189 to 2,922 s each on 32 vCPUs (AMD EPYC, Intel Xeon).", "r²SCAN+rVV10 relaxation in VASP (40 atoms): 1,723 s on 32 vCPUs (AMD EPYC).", "PBEsol permittivity and Born charges by perturbation theory in VASP, 2 runs (40 atoms): 1,191 to 1,206 s each on 32 vCPUs (AMD EPYC).", "r²SCAN+rVV10 forces on displaced atoms in VASP, 8 runs (40 atoms): 851 to 1,488 s each on 32 vCPUs (AMD EPYC, Intel Xeon).", "r²SCAN+rVV10 relaxation under constant forces in VASP, 4 runs (40 atoms): 1,254 to 3,053 s each on 32 vCPUs (AMD EPYC, Intel Xeon).", "r²SCAN+rVV10 levels on a fine mesh in VASP (40 atoms): 879 s on 32 vCPUs (AMD EPYC).", "PBEsol relaxation under constant forces in VASP, 2 runs (40 atoms): 560 to 733 s each on 32 vCPUs (AMD EPYC, Intel Xeon).", "PBEsol levels on a fine mesh in VASP, 2 runs (40 atoms): 732 to 749 s each on 32 vCPUs (AMD EPYC).", "LDA relaxation in VASP (40 atoms): 716 s on 32 vCPUs (AMD EPYC).", "LDA forces on displaced atoms in VASP, 3 runs (40 atoms): 702 to 1,921 s each on 32 vCPUs (AMD EPYC, Intel Xeon).", "LDA permittivity and Born charges by perturbation theory in VASP (40 atoms): 1,065 s on 32 vCPUs (AMD EPYC).", "LDA relaxation under constant forces in VASP, 2 runs (40 atoms): 486 to 521 s each on 32 vCPUs (AMD EPYC).", "LDA levels on a fine mesh in VASP (40 atoms): 598 s on 32 vCPUs (AMD EPYC).", "HSE06 single point in VASP, 3 runs (20 to 40 atoms): 371 to 1,762 s each on 32 vCPUs (AMD EPYC).", "dielectric-dependent hybrid single point in VASP (40 atoms): 1,215 s on 32 vCPUs (AMD EPYC).", "PBEsol relaxation in VASP, 4 runs (20 atoms): 111 to 316 s each on 16 vCPUs (AMD EPYC).", "PBEsol forces on displaced atoms in VASP, 4 runs (20 atoms): 459 to 1,289 s each on 16 vCPUs (AMD EPYC, Intel Xeon).", "r²SCAN+rVV10 relaxation in VASP, 3 runs (20 atoms): 293 to 1,237 s each on 16 vCPUs (AMD EPYC).", "PBEsol permittivity and Born charges by perturbation theory in VASP, 2 runs (20 atoms): 519 to 1,308 s each on 16 vCPUs (AMD EPYC).", "r²SCAN+rVV10 forces on displaced atoms in VASP, 5 runs (20 atoms): 593 to 840 s each on 16 vCPUs (AMD EPYC).", "LDA relaxation in VASP, 2 runs (20 atoms): 231 to 856 s each on 16 vCPUs (AMD EPYC).", "LDA forces on displaced atoms in VASP, 4 runs (20 atoms): 135 to 367 s each on 16 vCPUs (AMD EPYC).", "PBEsol levels on a fine mesh in VASP, 2 runs (20 atoms): 176 to 204 s each on 16 vCPUs (AMD EPYC)."]}